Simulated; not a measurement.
{"formula": "In2BP3O12", "space_group": "P6_3/m", "property": "relaxed structure and ground state", "method": {"name": "B3LYP", "program": "dft", "in_general": "The crystal is relaxed with density functional theory in a plane-wave PAW code, using B3LYP, a hybrid functional that was fitted to molecules, with a fifth of exact exchange, with spin. DFT starts from a learned potential's guess (PET-MAD or PET-OMat) where that lies near the starting structure, and from the starting structure too where the guess goes far. A few collinear magnetic orders are tried wherever a moment survives, and the relaxation keeps the starting symmetry unless such an order lowers it. All this is at 0 K, for perfectly ordered crystals, without zero-point energy, spin–orbit coupling, a Hubbard U or long-range dispersion forces. Here r²SCAN relaxes each crystal first and searches its magnetic orders. B3LYP then relaxes it again on a coarser k-mesh, and its energy is corrected to the usual mesh by the change that r²SCAN shows between the two. In HSE06, where we tested it, that leaves an error of about 2 meV per atom in an insulator, and up to 20 in a metal. Where both functionals give a crystal no moments and a gap of over 0.15 eV, and r²SCAN shows that the coarser mesh displaces its structure, that is corrected in the same way."}, "structure": {"cell": {"a": 8.329, "c": 7.873}, "sites": [["In", "4f", "1/3", "2/3", 0.0437], ["B", "2a", 0, 0, 0.25], ["P", "6h", 0.3508, 0.0407, 0.25], ["O", "6h", 0.0515, 0.1829, 0.25], ["O", "6h", 0.1293, 0.5082, 0.25], ["O", "12i", 0.151, 0.7271, 0.5883]], "relaxed_in": "B3LYP", "starting_structure": "a measured one from the Crystallography Open Database", "before_relaxation": {"space_group": "P6_3/m", "cell": {"a": 8.17, "c": 7.737}, "sites": [["In", "4f", "1/3", "2/3", 0.0442], ["B", "2a", 0, 0, 0.25], ["P", "6h", 0.3506, 0.0417, 0.25], ["O", "6h", 0.0611, 0.188, 0.25], ["O", "6h", 0.1251, 0.5137, 0.25], ["O", "12i", 0.1539, 0.7338, 0.5866]]}}, "values": {"volume_Å3_per_atom": 13.14, "density_g_per_cm3": 3.69, "formation_energy_eV_per_atom": -2.265, "band_gap_eV": 6.1, "least_direct_gap_eV": 6.1, "magnetic_order": "none"}, "measured": ["Measured at an unlisted temperature: a = 8.170 Å and c = 7.737 Å (Zhang et al., Journal of Solid State Chemistry, 2010; COD 1563587). The relaxed volume is 5.8% larger. In the measured cell, the relaxed fractional coordinates put every atom within 0.07 Å of its measured place."], "notes_on_the_results": {"notes": ["Relaxed In₂BP₃O₁₂: space group P6_3/m, 36 atoms in the primitive cell, 13.14 Å³ per atom, 3.69 g/cm³", "Neighbours: In has 6 O (3 at 2.10 and 3 at 2.24 Å) [InO₆ octahedron, angles 73 to 98°]. B has 3 O at 1.36 Å. P has 4 O (2 at 1.51, 1 at 1.55 and 1 at 1.59 Å). O1 has 1 B at 1.36 Å and 1 P at 1.59 Å (B–O–P 139°). O2 has 1 P at 1.55 Å and 2 In at 2.24 Å. O3 has 1 P at 1.51 Å and 1 In at 2.10 Å (P–O–In 144°). The shortest In–In distance is 3.25 Å.", "Formation energy: −2.265 eV per atom, from tetragonal In (space group I4/mmm), α-rhombohedral B (space group R-3m), black P (space group Cmce; measured enthalpies usually start from red P or else from white P, which lies higher) and O₂ molecules.", "Magnetism: no moments.", "r²SCAN had relaxed the crystal to 12.63 Å³ per atom.", "Band gap (B3LYP): 6.10 eV, direct, at Γ. On this structure r²SCAN's gap is 4.68 eV, and direct."]}, "run_times": {"this_calculation": ["The learned potential PET-MAD, first guess at the structure, which DFT may not use (36 atoms): 11 s on 4 vCPUs (AMD EPYC).", "r²SCAN single point, 2 runs (36 atoms): 6 s (2×2×2 k-mesh) and 20 s (3×3×3 k-mesh, spin-polarised) on 4 vCPUs (AMD EPYC).", "r²SCAN single point, 2 runs (36 atoms, 5×5×5 k-mesh): 8 to 10 s each on 16 vCPUs (AMD EPYC).", "r²SCAN relaxation (36 atoms, 3×3×3 k-mesh, 6 steps): 10 s on 16 vCPUs (AMD EPYC).", "B3LYP relaxation (36 atoms, 2×2×2 k-mesh, 7 steps): 88 s on 16 vCPUs (Intel Xeon).", "r²SCAN single point with band energies (36 atoms, 3×3×3 k-mesh, bands at 48 k-points): 20 s on 16 vCPUs (AMD EPYC).", "r²SCAN single point with band energies (36 atoms, 3×3×3 k-mesh, bands at 3 k-points): 7 s on 4 vCPUs (AMD EPYC).", "B3LYP single point (36 atoms, 3×3×3 k-mesh): 27 s on 16 vCPUs (AMD EPYC).", "Together these used 46 vCPU-minutes."]}}